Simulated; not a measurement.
{"formula": "LaC2IO6", "space_group": "C2/c", "property": "lattice thermal conductivity", "of": {"temperature_K": 300}, "method": {"name": "the phonons' Boltzmann equation with three-phonon, four-phonon and isotope scattering, and wave-like tunnelling between branches, on forces from r²SCAN", "program": "The DFT code, and phono3py 4.13, with our own scripts for the force constants, the four-phonon rates and the isotopes' scattering", "known_error": "In our test of r²SCAN near 300 K on 44 crystals that are bonded in three dimensions, it lay typically 13% above single crystals' measured values and 50% above polycrystals', and one in ten was off by a factor of 2. Our first tests had four-phonon rates from the quartic constants alone. With this record's method, on r²SCAN's or r²SCAN+rVV10's forces from the DFT code, 68 crystals' conductivities near 300 K lay a median of 12% above their measured values, and missed them by a factor of 1.3 on average. Most of those have no molecular ion."}, "notes": ["The crystal is taken as perfectly ordered, and any mixing of its elements on one kind of site, as in a solid solution, would usually lower the conductivity, and greatly if their masses differ widely.", "The conductivity is a mean over directions, for the perfect lattice as it is at 0 K, whether or not that survives to this temperature.", "The force constants were fitted to the forces in 70 randomly displaced supercells, with Born charges found by perturbation theory with r²SCAN.", "The strongest bonds set the cubic forces' share, which says little of a loosely held atom.", "The carriers' medians are weighted by the heat that each mode carries, and that of the free path needn't be the product of the other two. These medians follow whichever modes still carry the heat, so more scattering can raise them.", "The carriers' speed along a direction is only its part that way, and the figures that name no direction are of the mean.", "Branches are counted from the lowest at each wavevector.", "The phonons' mesh has 350 wavevectors, and a listed mode's share of the heat is that of all its equivalent wavevectors together. The modes nearest Γ also stand for the longer waves that the mesh misses, so their shares, and those of the lowest frequencies, depend on the mesh.", "Tunnelling between branches is in the conductivity, and is left out of the shares of the heat and of the medians.", "Wavevectors q are in the reciprocal axes of the conventional cell.", "The values leave out spin–orbit coupling.", "The remaining notes are on the crystal's structure and ground state.", "The gap in r²SCAN is typically 20 to 30% too narrow, by our tests.", "With spin–orbit coupling a gap in r²SCAN is usually too narrow, so it needn't be nearer the real one than the gap without."], "structure": {"cell": {"a": 9.714, "b": 9.405, "c": 7.98, "beta": 123.68}, "sites": [["La", "4e", 0, 0.074, 0.25], ["C", "8f", 0.2429, 0.3588, 0.2203], ["I", "4e", 0, 0.6038, 0.25], ["O", "8f", 0.1331, 0.0873, 0.6171], ["O", "8f", 0.1503, 0.2653, 0.2163], ["O", "8f", 0.2272, 0.4124, 0.0578]], "relaxed_in": "r²SCAN", "starting_structure": "a calculated one from the Alexandria database"}, "values": {"conductivity_W_per_m_K": 3.7, "conductivity_by_axis_W_per_m_K": {"a": 3.2, "b": 2.6, "c": 4.4}, "principal_conductivities_W_per_m_K": [2.6, 3.2, 5.4], "isotopically_pure_conductivity_W_per_m_K": 3.7, "conductivity_in_100_nm_grains_W_per_m_K": 2.9, "conductivity_by_axis_within_one_100_nm_grain_W_per_m_K": {"a": 2.6, "b": 2.1, "c": 3.3}, "frequency_below_which_heat_is_carried_in_100_nm_grains_cm-1": {"50%": 56, "90%": 151}, "percent_of_heat_by_the_lowest_three_branches_in_100_nm_grains": 60, "lattice_thermal_diffusivity_mm2_per_s": 2.1, "isochoric_heat_capacity_MJ_per_m3_K": 1.8, "heat_carriers": {"median_free_path_nm": 18, "median_speed_km_per_s": 2.9, "median_lifetime_ps": 6.4, "percent_of_heat_capacity_that_carries_half_the_heat": 1.7}, "heat_carriers_along_the_best_direction": {"median_speed_km_per_s": 2.4, "median_lifetime_ps": 6.6, "percent_of_heat_capacity_that_carries_half_the_heat": 0.91}, "heat_carriers_along_the_worst_direction": {"median_speed_km_per_s": 1.9, "median_lifetime_ps": 6.2, "percent_of_heat_capacity_that_carries_half_the_heat": 0.95}, "frequency_below_which_heat_is_carried_cm-1": {"50%": 50, "90%": 128}, "percent_of_heat_by_frequency_cm-1": {"0 to 25": 12, "25 to 50": 38, "50 to 75": 25, "75 to 100": 9, "100 to 125": 5, "125 to 150": 3, "150 to 175": 1, "175 to 200": 1, "200 to 225": 0, "225 to 250": 0, "over 250": 5}, "percent_of_heat_by_branch": {"1": 31, "2": 24, "3": 12, "4": 5, "5": 4, "6": 2, "7 to 60": 21}, "modes_that_carry_the_most_heat": [{"branch": 2, "at": "q = (1/5, 1/5, −1/7)", "equivalent_wavevectors": 4, "frequency_cm-1": 25, "speed_km_per_s": 4.0, "lifetime_ps": 24, "percent_of_heat": 2.8}, {"branch": 1, "at": "q = (1/5, 0, −1/7)", "equivalent_wavevectors": 2, "frequency_cm-1": 19, "speed_km_per_s": 3.9, "lifetime_ps": 35, "percent_of_heat": 2.2}, {"branch": 3, "at": "q = (1/5, 0, 0)", "equivalent_wavevectors": 2, "frequency_cm-1": 46, "speed_km_per_s": 6.8, "lifetime_ps": 10, "percent_of_heat": 2.0}, {"branch": 2, "at": "q = (0, 0, 1/7)", "equivalent_wavevectors": 2, "frequency_cm-1": 19, "speed_km_per_s": 2.7, "lifetime_ps": 58, "percent_of_heat": 1.7}, {"branch": 1, "at": "q = (1/5, 1/5, 0)", "equivalent_wavevectors": 4, "frequency_cm-1": 15, "speed_km_per_s": 2.1, "lifetime_ps": 50, "percent_of_heat": 1.5}, {"branch": 2, "at": "q = (2/5, 1/5, −1/7)", "equivalent_wavevectors": 4, "frequency_cm-1": 43, "speed_km_per_s": 4.7, "lifetime_ps": 11, "percent_of_heat": 1.5}, {"branch": 3, "at": "q = (1/5, 0, −1/7)", "equivalent_wavevectors": 2, "frequency_cm-1": 33, "speed_km_per_s": 4.0, "lifetime_ps": 22, "percent_of_heat": 1.5}, {"branch": 1, "at": "q = (0, 1/5, 1/7)", "equivalent_wavevectors": 4, "frequency_cm-1": 30, "speed_km_per_s": 4.1, "lifetime_ps": 12, "percent_of_heat": 1.4}], "heat_capacity_weighted_anharmonic_linewidth_percent_of_frequency": 2.1, "cubic_forces_at_classical_thermal_displacements_percent_of_harmonic": 12, "four_phonon_percent_of_heat_carrying_phonons_scattering": 8, "tunnelling_percent_of_conductivity": 9}, "ground_state": {"method": "r²SCAN", "program": "dft", "energy_above_hull_meV_per_atom": 51, "magnetic_order": "none"}, "notes_on_the_results": {"notes": ["The isotopes' scattering is by Tamura's formula, with each atom's density of modes from our own sum over 16,666 wavevectors, in place of phono3py's widths.", "The four-phonon rates are our own sum of the golden rule. Beside the quartic constants, their amplitude has the cubic ones in second order, which cancel much of the quartic term where stiff bonds swing.", "Resonances, which the three-phonon rates already count, are subtracted from the four-phonon ones, and a rate that then falls below zero is set to zero.", "The direction of the lowest principal value lies along b.", "The conductivity would be 8% higher without four-phonon scattering, and unchanged in the relaxation-time approximation.", "Our own correction for the longest sound waves, which phono3py's mesh samples poorly, gives 10% of the conductivity.", "The grains' walls are taken to scatter every phonon. The conductivity in grains includes 0.32 W/(m K) of tunnelling, which was calculated again with the walls' scattering added to the modes' widths. The values by axis within one grain include tunnelling.", "Tunnelling isn't calculated again for the mean values without four-phonon scattering and with one isotope of each element, but is held at 0.32 W/(m K).", "By the fitted force constants, the lowest optical mode at Γ is 60 cm⁻¹, moving the atoms mostly along b, with 52% of its kinetic energy on La, 26% on I and 18% on O; and the lowest mode of the waves that double the cell, at q = (1/2, 1/2, 1/2), is 27 cm⁻¹, with 56% of its kinetic energy on La, 23% on O and 15% on I. Under 40 cm⁻¹ the fit can be off by tens of cm⁻¹, and can hide a weak instability. A mode can be low because its atoms are heavy, so these shares needn't show which atom is held most loosely.", "A separate calculation of its harmonic spectrum, by frozen waves, found no imaginary mode at its own wavevectors."]}, "run_times": {"this_property": ["Drawing of randomly displaced supercells: 2 s on 4 vCPUs (Intel Xeon).", "r²SCAN single point, 44 runs: from 6 s (100 atoms, 2 k-points) to 29 s (100 atoms, 9 k-points) on 16 vCPUs, summing to 7.7 min.", "r²SCAN single point, 30 runs: from 18 s (60 atoms, 4 k-points) to 35 s (80 atoms, 2 k-points) on 4 vCPUs (Intel Xeon), summing to 13 min.", "r²SCAN DFPT permittivity and Born charges with their ground state (20 atoms, 32 k-points, further k-points of its own for the field's response): 19 s on 16 vCPUs (AMD EPYC).", "phono3py and our own script, phonon Boltzmann transport with three-phonon scattering and randomly sampled four-phonon processes, after a fit of force constants to given forces (20 atoms, 350 three-phonon q-points): 17 min on 16 vCPUs (AMD EPYC).", "Together these used 7.4 vCPU-hours."]}}